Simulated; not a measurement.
{"formula": "Li2TiSiO5", "space_group": "P4/nmm", "property": "electronic permittivity and Born charges", "method": {"name": "HSE06 perturbation theory, with the ions held, on the structure from r²SCAN", "program": "dft", "known_error": "In our tests of HSE06 on 19 crystals without moments, the electronic permittivity was typically 2% from the measured one, and at worst 35% too low."}, "notes": ["The indices and the reflectance, at normal incidence, hold well below the gap and above the vibrations, and the polarisability is by Clausius and Mossotti's relation. A single permittivity is a mean over directions, and the single index and the reflectance follow from the mean electronic permittivity. The principal indices are listed lowest first, and the birefringence is their spread.", "Tensors have x along a and y in the plane of a and b, and a Born tensor is that of the atom at its site's listed position, with a row for each direction of the field. An element's sites are numbered in the structure's order.", "The structure's stability wasn't tested in HSE06.", "The remaining notes are on the crystal's structure and ground state.", "In a wide-gap oxide of Ti, V, Nb, Ta, Mo or W, the gap in r²SCAN is typically 0 to 15% below the measured edge of absorption, by our tests."], "values": {"electronic_permittivity": 3.2, "refractive_index": 1.79, "principal_refractive_indices": [1.768, 1.8, 1.8], "birefringence": 0.032, "reflectance_below_the_gap": 0.08, "electronic_polarisability_Å3_per_formula_unit": 9.16, "electronic_permittivity_tensor": [[3.24, 0, 0], [0, 3.24, 0], [0, 0, 3.12]], "born_charges_e": [{"site": "Li", "mean": 1.15, "tensor": [[1.05, 0.1, 0.09], [0.1, 1.05, 0.09], [-0.03, -0.03, 1.33]]}, {"site": "Ti", "mean": 4.19, "tensor": [[4.37, 0, 0], [0, 4.37, 0], [0, 0, 3.83]]}, {"site": "Si", "mean": 3.4, "tensor": [[3.96, 0, 0], [0, 3.96, 0], [0, 0, 2.29]]}, {"site": "O1", "mean": -1.8, "tensor": [[-1.12, 0, 0], [0, -1.12, 0], [0, 0, -3.16]]}, {"site": "O2", "mean": -2.02, "tensor": [[-1.45, 0, 0], [0, -3.2, -0.15], [0, -0.07, -1.41]]}]}, "structure": {"origin_choice": 2, "cell": {"a": 6.426, "c": 4.394}, "sites": [["Li", "4d", 0, 0, 0], ["Ti", "2c", 0.25, 0.25, 0.4035], ["Si", "2b", 0.75, 0.25, 0.5], ["O", "2c", 0.25, 0.25, 0.792], ["O", "8i", 0.25, 0.5449, 0.2824]], "relaxed_in": "r²SCAN", "starting_structure": "a calculated one from the Materials Project"}, "ground_state": {"method": "r²SCAN", "program": "dft", "energy_above_hull_meV_per_atom": 0, "magnetic_order": "none"}, "run_times": {"this_property": ["HSE06 single point (18 atoms, 16 k-points): 9 s on 16 vCPUs (AMD EPYC).", "HSE06 DFPT permittivity and Born charges with their ground state (18 atoms, 16 k-points, further k-points of its own for the field's response): 36 s on 16 vCPUs (AMD EPYC).", "Together these used 12 vCPU-minutes."]}}